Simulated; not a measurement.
{"formula": "TlPbI3", "space_group": "Cmcm", "property": "the gap in a hybrid whose exact exchange follows the crystal's screening at every distance", "method": {"name": "a range-separated dielectric-dependent hybrid, starting from the crystal as relaxed in r²SCAN+rVV10", "program": "dft", "run_in": "DD-RSH-CAM with spin–orbit coupling", "in_general": "DD-RSH-CAM (Chen et al., 2018, Phys. Rev. Materials 2, 073803) has full exact exchange at short range, and at long range a share 1/ε∞, by r²SCAN. Elements beyond Ni bring spin–orbit coupling, except beside some lanthanides. Zero-point motion is omitted. On 37 semiconductors without O or Cu, at measured cells, its mean error was 0.16 eV, and plain HSE06's 0.22. Many oxides' gaps are 0.5 to 1 eV too wide. The DFT code gives the permittivity, the screening and the levels. Our own scripts fit the range, and find the band edges, taking levels between the k-mesh's points from a like hybrid of shorter range."}, "values": {"band_gap_by_DD-RSH-CAM_in_eV": 2.41, "excess_of_the_least_direct_gap_over_the_band_gap_by_DD-RSH-CAM_in_eV": 0, "electronic_permittivity_by_r²SCAN": 6.15, "inverse_range_of_the_screening_in_Å⁻¹": 1.12}, "structure": {"cell": {"a": 4.617, "b": 14.915, "c": 11.796}, "sites": [["Tl", "4c", 0, 0.2473, 0.25], ["Pb", "4a", 0, 0, 0], ["I", "4c", 0, 0.919, 0.25], ["I", "8f", 0, 0.356, 0.5583]], "relaxed_in": "r²SCAN+rVV10", "starting_structure": "a measured one from the Crystallography Open Database"}, "notes_on_the_results": {"notes": ["The DFT code calculated the crystal as relaxed in r²SCAN+rVV10, with no atom moved, and made its orbitals self-consistent in the dielectric-dependent hybrid DD-RSH-CAM. Here its share of exact exchange falls from 100% at short range to 16.3% at long range, and the rest is PBE's. The share is half way down when two electrons are 0.43 Å apart.", "The share at long range is the inverse of the electronic permittivity, which by perturbation theory in r²SCAN is 6.15, the mean of the principal values 5.88, 6.02 and 6.55.", "The inverse range, μ = 1.12 Å⁻¹, is fitted to the screening, as calculated at 1712 wavevectors in the random-phase approximation on r²SCAN's bands.", "Band gap in DD-RSH-CAM, with spin–orbit coupling: 2.41 eV, direct, at the zone-boundary point k = (0, 1, 0). Without the coupling the band gap is 3.12 eV, and indirect. The change that the coupling makes was found on a coarser k-mesh. Here k is in the reciprocal axes of the conventional cell."]}, "run_times": {"this_calculation": ["r²SCAN DFPT permittivity and Born charges with their ground state (10 atoms, 48 k-points, further k-points of its own for the field's response): 78 s on 16 vCPUs (AMD EPYC).", "RPA@r²SCAN dielectric matrix at one q-point with its ground state (10 atoms, 3 k-points, 1,694 empty bands, 150 eV screening cutoff): 38 s on 16 vCPUs (AMD EPYC).", "DD-RSH-CAM single point, 2 runs (10 atoms): 50 s (24 k-points) and 55 s (12 k-points) on 16 vCPUs (AMD EPYC).", "DD-RSH-CAM's screened stand-in single point with band energies, 2 runs (10 atoms, bands at 5 k-points): 58 s (12 k-points) and 2.3 min (24 k-points) on 16 vCPUs.", "r²SCAN+SOC single point with band energies (10 atoms, 20 k-points, with a search for the band edges over many further k-points): 16 s on 16 vCPUs (AMD EPYC).", "DD-RSH-CAM+SOC single point (10 atoms, 12 k-points): 4.5 min on 16 vCPUs (AMD EPYC).", "DD-RSH-CAM's screened stand-in+SOC single point with band energies (10 atoms, 12 k-points, bands at 1 k-point): 10 min on 32 vCPUs (Intel Xeon).", "Together these used 8.6 vCPU-hours."]}}